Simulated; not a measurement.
{"formula": "Pu2P3N7", "space_group": "P2_12_12", "property": "orbital make-up of the electronic states", "method": {"name": "r²SCAN, with Löwdin's projections of the states", "program": "our DFT code", "known_error": "In our tests on 61 crystals, our DFT code and VASP agreed within 0.05 eV on a centre and 1 point on a share nine times in ten, but another choice of orbitals often changes a share by 10 to 60% of itself, and typically moves a centre by 0.1 eV, or by 0.3 for an early metal's d and 0.7 for a metal's p."}, "notes": ["Our DFT code projects the states on free atoms' orbitals, made orthogonal by Löwdin's method, and our own script averages over energy, so counts and shares are approximate.", "A shell's centre is the mean energy of the middle 80% of its filled states, over all its element's atoms, and its marks are the means around their 10% and 90% points. Its count includes its share of the bonds, so a formally empty shell has one too.", "Energies are from the valence-band top, and states are counted down to −12 eV. A shell may have gaps between its marks, so its centre is a mean and needn't be a level. Weight in a distant band can pull a mark far out, and the centre too.", "In reality the 5f states of Pu are much changed by spin–orbit coupling and by correlation, which are left out, so their figures are only a rough guide.", "The shares of the highest filled and the lowest empty state are means over any states that are degenerate with them. Those within 0.3 eV can differ, since a flatter band nearby can outweigh that state.", "The rest of the states lies in shells that aren't named, such as most elements' outer s, or in no orbital, as between the atoms. Most metals' empty p shells aren't projected on, so their neighbours' counts and shares take in part of that weight.", "The d shell of Pu is wide enough to take in part of the neighbours' states, so its weight in the filled states can be too high.", "The remaining notes are on the crystal's structure and ground state.", "A partly filled 5f shell has several states in r²SCAN, and a calculation can end in one that is up to 0.1 eV per atom above the lowest, with another gap and another ranking of the magnetic orders. An order of the 5f electrons can distort a crystal far more here than it really does: in our tests it strained a cubic one by 3.5%.", "r²SCAN puts the filled 5f levels of plutonium too high and the empty ones too low, so the real gap may be much wider than r²SCAN's.", "With spin–orbit coupling a gap in r²SCAN is usually too narrow, so it needn't be nearer the real one than the gap without.", "r²SCAN can choose the wrong magnetic order, or give one to a crystal that really has none."], "caution": "Some of these results are doubtful; see the notes after them.", "structure": {"cell": {"a": 7.415, "b": 7.459, "c": 5.206}, "sites": [["Pu", "4c", 0.1765, 0.3504, 0.0066], ["P", "2a", 0, 0, 0.4943], ["P", "4c", 0.141, 0.6417, 0.5295], ["N", "2b", 0, 0.5, 0.6611], ["N", "4c", 0.0815, 0.8356, 0.6733], ["N", "4c", 0.1438, 0.6417, 0.2266], ["N", "4c", 0.166, 0.082, 0.3165]], "relaxed_in": "r²SCAN", "starting_structure": "a guess, made by putting other elements into another crystal's structure, and relaxing or resizing it with learned potentials"}, "values": {"filled_shells": {"Pu 6d": {"electrons_per_atom": 1.3, "centre_eV": -4.93, "lower_mark_eV": -7.8, "upper_mark_eV": -2.5}, "Pu 5f": {"electrons_per_atom": 5.3, "centre_eV": -0.73, "lower_mark_eV": -2.5, "upper_mark_eV": -0.1}, "P 3p": {"electrons_per_atom": 1.3, "centre_eV": -8.04, "lower_mark_eV": -10.7, "upper_mark_eV": -5.1}, "N 2p": {"electrons_per_atom": 4.1, "centre_eV": -5.05, "lower_mark_eV": -8.8, "upper_mark_eV": -2.8}}, "shares_within_0.3_eV_of_the_valence_band_top_percent": {"Pu 5f": 93, "N 2p": 4, "Pu 6d": 1, "the rest": 1}, "shares_within_0.3_eV_of_the_conduction_band_bottom_percent": {"Pu 5f": 88, "Pu 6d": 5, "N 2p": 4, "P 3p": 1, "the rest": 2}, "shares_of_the_highest_filled_state_percent": {"Pu 5f": 91, "N 2p": 6, "P 3p": 1, "the rest": 2}, "shares_of_the_lowest_empty_state_percent": {"Pu 5f": 88, "Pu 6d": 6, "N 2p": 2, "P 3p": 1, "the rest": 2}, "other_spins_edge_below_the_valence_band_top_eV": 2.17, "other_spins_edge_above_the_conduction_band_bottom_eV": 1.2, "top_and_bottom_have_opposite_spins": false}, "ground_state": {"method": "r²SCAN", "program": "our DFT code", "energy_above_hull_meV_per_atom": 0, "magnetic_order": "ferromagnetic", "kind_of_order_is_decided_in_this_method": false}, "notes_on_the_results": {"notes": ["What a shell has below the lowest energy that is counted, as in the 2s bands of N, O and F, is left out, so its count can be short. That limit may run through a band here, so the marks and centres of P 3p may depend on it.", "The remaining notes are on the crystal's structure and ground state.", "The crystal's relaxation began in space group P-42_1m with 24 atoms in the primitive cell, and didn't keep that symmetry.", "The ground state's moments on plutonium are the spins alone, without the orbital moments that spin–orbit coupling brings. The real moments on plutonium, and their order, may be quite different, or they may vanish.", "The magnetic order is undecided, since an order that lay near or below parallel spins in rougher runs has no final run on this structure."]}, "run_times": {"this_property": ["Our DFT code, r²SCAN single point with density of states (24 atoms, 96 k-points, 704-point k-mesh for the density of states, spin-polarised): 4.6 min on 16 vCPUs (Intel Xeon)."]}}